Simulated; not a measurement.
{"material": "amorphous W₆₅Al₁₉Ni₁₆", "nominal_atomic_percent": {"Al": 19.0, "Ni": 16.0, "W": 65.0}, "how_its_cells_were_made": "The learned potential PET-MAD-S 1.6 cooled 6 melts of about 100 atoms (starting temperature 3000 to 3300 K) at 33 to 100 K/ps, with its pressure corrected to DFT's, to 45% of their starting temperature, and then to 300 K in a few ps. VASP, in r²SCAN at one k-point, without spin, then relaxed each glass's atoms and volume at 0 K. So fast a quench leaves more disorder than a real glass has, and the composition may really crystallise or unmix.", "cell": "Number 2 of 6. One cell's values scatter about the glass's.", "atoms_in_the_cell": {"Al": 20, "Ni": 16, "W": 67}, "structure": {"method": "A learned potential's quench, relaxed in r²SCAN by VASP.", "cubic_cell_side_angstrom": 11.579, "positions_angstrom": {"Al": [[7.72, 9.33, 8.93], [1.0, 6.51, 1.65], [10.3, 5.24, 8.15], [6.39, 1.74, 7.11], [5.08, 9.03, 5.67], [5.91, 7.56, 2.1], [11.15, 9.91, 10.27], [8.69, 6.72, 3.86], [11.02, 0.58, 8.67], [7.04, 11.39, 10.57], [9.68, 11.08, 3.54], [3.83, 4.39, 9.97], [10.45, 9.98, 1.22], [9.8, 4.26, 1.19], [3.45, 8.85, 8.87], [3.73, 4.91, 5.51], [3.94, 8.68, 0.22], [3.61, 0.9, 7.95], [1.61, 10.67, 8.63], [11.1, 8.33, 3.57]], "Ni": [[9.7, 9.41, 5.16], [4.12, 2.34, 5.98], [1.1, 0.1, 11.01], [3.14, 5.93, 8.28], [1.99, 9.41, 10.67], [8.69, 9.6, 11.23], [5.7, 8.49, 7.88], [3.17, 10.26, 6.72], [4.13, 7.0, 4.26], [3.1, 7.46, 2.17], [10.73, 5.92, 3.02], [1.43, 1.63, 9.03], [5.66, 9.32, 10.16], [0.37, 10.72, 4.21], [6.55, 7.68, 4.29], [0.18, 8.09, 11.56]], "W": [[3.2, 11.2, 1.16], [7.62, 6.5, 8.44], [1.8, 3.29, 4.84], [7.35, 5.31, 1.3], [7.17, 7.45, 11.22], [10.8, 4.67, 5.28], [7.8, 2.51, 11.26], [2.72, 3.36, 7.63], [8.27, 8.85, 2.29], [11.35, 5.63, 10.96], [2.97, 7.58, 6.51], [9.73, 0.67, 11.06], [8.35, 0.88, 8.68], [6.46, 3.53, 5.31], [0.38, 3.8, 2.63], [5.74, 10.99, 8.13], [4.49, 6.04, 0.57], [8.91, 3.9, 3.78], [7.81, 11.03, 6.49], [9.74, 1.8, 2.02], [4.53, 2.81, 3.62], [5.13, 0.07, 5.46], [8.86, 5.16, 10.54], [5.99, 5.25, 3.55], [7.85, 3.63, 8.41], [1.2, 4.35, 9.35], [10.44, 0.12, 6.16], [7.12, 2.71, 2.35], [7.93, 0.01, 1.57], [5.36, 4.3, 7.77], [10.2, 3.0, 9.54], [0.09, 2.86, 7.12], [5.34, 0.46, 2.95], [11.13, 1.86, 4.32], [2.26, 8.95, 4.38], [0.58, 9.24, 6.36], [7.84, 8.27, 6.32], [6.06, 9.99, 1.01], [0.67, 7.49, 8.73], [1.46, 0.72, 6.31], [10.11, 9.68, 7.83], [8.18, 5.34, 6.07], [9.68, 7.12, 0.97], [9.15, 2.56, 6.43], [9.68, 7.63, 9.6], [7.85, 1.25, 4.42], [3.16, 4.9, 2.83], [5.04, 6.85, 9.6], [0.25, 2.43, 11.57], [0.5, 0.56, 1.94], [10.31, 7.22, 6.46], [4.34, 9.54, 3.03], [6.36, 4.75, 10.38], [2.57, 2.14, 2.05], [2.67, 0.24, 3.97], [4.05, 11.21, 10.31], [5.44, 1.16, 0.56], [1.48, 9.48, 1.81], [1.16, 5.53, 6.8], [2.38, 6.79, 10.64], [7.01, 10.19, 4.11], [1.44, 6.37, 4.34], [2.16, 4.33, 0.45], [4.97, 3.63, 0.88], [5.62, 6.47, 6.38], [5.57, 2.1, 9.66], [3.0, 2.03, 10.84]]}}, "density": {"method": "The volume that VASP's r²SCAN gave after the learned potential's quench.", "known_error": "Against 31 measured amorphous metals it was 3% high on average, and its root-mean-square error in a change was 9%.", "g_per_cm3": 14.8}, "resistivity": {"method": "Calculated by the Kubo–Greenwood formula, in r²SCAN without spin, by our plane-wave PAW DFT code, at 500 eV on a shifted 3×3×3 mesh. The formula's delta function is broadened to a half-width of 0.1 eV at 1/e of its height. The conductivity is averaged over the axes. The structure is VASP's relaxed one, with no thermal motion, so the temperature enters only by the Fermi function. Spin–orbit coupling, localisation beyond the cell, and a real sample's impurities, voids and surfaces are left out.", "known_error": "It narrowly missed our bar on 93 measured amorphous metals with under 40% of Mn, Fe and Co. It was about 10% low on average, and the root-mean-square error of the logarithm was 26% (32% among films), against 53% for one constant. By a split made afterwards, the 71 that are based on transition metals give 21% against 28%, with 83% of clearly different pairs in the right order, where our bar is 85%. All ten that measure over 300 µΩ cm came out at 0.4 to 0.7 of that. Only one of the 93 held nitrogen, and none was a boride or phosphide of an early transition metal.", "cautions": ["Some of these results are doubtful; see the notes after them."], "at_300_k_microohm_cm": 165.0, "at_other_broadenings_microohm_cm": {"0.05 eV": 176.0, "0.2 eV": 160.0, "0.4 eV": 154.0}, "notes_on_the_results": {"cautions": ["In this cell, the program found no broadening at which the conductivity is level at 300 K.", "Among the checked alloys that were calculated at 100 to 200 µΩ cm, one constant did as well as this method (22%), so a small difference from another such alloy may not be real."]}}, "density_of_states": {"method": "Our sums over the same levels, in r²SCAN without spin, by our plane-wave PAW DFT code, each broadened by exp(−x²/s²) with s = 0.15 eV, and counting both spins.", "known_error": "It wasn't checked against measurements. A measured Sommerfeld coefficient is larger than the bare one, by the electrons' coupling to vibrations and spins.", "at_the_fermi_level_per_ev_and_atom": 0.61}, "run_times": ["r²SCAN ground state and Kubo–Greenwood sums in our DFT code (103 atoms): 270 s on 16 vCPUs (AMD EPYC)."]}